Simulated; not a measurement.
{"formula": "K2CuF4", "space_group": "Cmce", "property": "magnetic ordering temperature, exchange couplings and magnons", "method": {"name": "r²SCAN+U (U = 3 eV on Cu) fit to collinear orders' energies, with a classical Monte Carlo", "program": "The DFT code and UppASD 6.0.2", "known_error": "Our tests had too few crystals with such spins to give its error."}, "notes": ["These values belong to the calculated collinear order, which may well not be the real one, and another order would have others.", "The couplings are from the energies of collinear orders, with the relaxed crystal held. 15 runs were made, in cells of up to 28 atoms. The k-meshes have 24 to 48 points.", "The Curie–Weiss temperature is much rougher than an ordering temperature, and can have the wrong sign where couplings compete.", "With the same couplings, quantum spins S would have mean-field and Curie–Weiss temperatures (S + 1)/S times as large as these classical ones.", "With a U the couplings and magnons may still be too strong. Classical spins order too low, which can hide that in the temperature.", "The remaining notes are on the crystal's structure and ground state.", "In our tests on five chlorides and bromides, the gap in r²SCAN with a U was up to 1.5 eV too narrow. We have tested no fluoride, whose gap may be several eV too narrow.", "r²SCAN+U can choose the wrong magnetic order, or give one to a crystal that really has none."], "caution": "Some of these results are doubtful; see the notes after them.", "values": {"curie_temperature_K": null}, "structure": {"cell": {"a": 12.701, "b": 5.839, "c": 5.839}, "sites": [["K", "8d", 0.3582, 0, 0], ["Cu", "4a", 0, 0, 0], ["F", "8d", 0.1532, 0, 0], ["F", "8f", 0, 0.2304, 0.2304]], "relaxed_in": "r²SCAN+U (U = 3 eV on Cu)", "starting_structure": "a measured one from the Crystallography Open Database"}, "measured": ["The measured magnetic order is ferromagnetic, at low temperature (quoted by McLain et al., arXiv:cond-mat/0509194, 2005).", "The measured Curie temperature is 6.25 K (quoted by Suzuki and Ikeda, Journal of the Physical Society of Japan, 1981).", "A real order can be non-collinear, or repeat over a longer distance than any of the few arrangements that are calculated."], "ground_state": {"method": "r²SCAN+U", "program": "dft", "energy_above_hull_meV_per_atom": 0, "magnetic_order": "ferromagnetic", "kind_of_order_is_decided_in_this_method": false}, "notes_on_the_results": {"notes": ["Without a U, this fit gave KCuF₃ five times its measured temperature, so with spins on Cu none of the figures below is given as a value.", "They are fitted to E = −Σ J e·e over pairs of unit vectors, so a positive J favours parallel spins. There are 6 couplings, out to 8.3 Å, which take in those of longer bonds. Of the couplings, 1 is too small to tell from none, and taken as none. The fit misses the energies by 0.00 meV per spin, where those energies span 8.7 meV per spin. The spins are Cu 1.0 μB, by the orders' net moments.", "The chief couplings in meV, each with the first atom's number of such neighbours: Cu–Cu +2.17 (4 at 4.13 Å), +0.04 (4 at 5.84 Å), 0.00 (4 at 6.99 Å), −0.11 (2 at 8.26 Å).", "All of one atom's couplings add up to: Cu +8.63 meV.", "In the model this order is stable against every small turn, so no spiral, canting or other order lies lower.", "In a classical Monte Carlo (UppASD) it orders at 14 K, against 33 K in mean field. In one direction its order has next to no stiffness, since its layers or chains are hardly coupled or since couplings cancel, and a lone layer or chain of such spins never quite orders. So the Monte Carlo's figure is only an estimate: the temperature at which the order spreads across the finite sample that was simulated, or across one of its layers. Whether and where the real crystal orders would depend on its anisotropy and on quantum fluctuations, which are left out. The Curie–Weiss temperature is +33 K.", "Magnons, by UppASD's linear spin-wave theory without anisotropy: their band is 35 meV wide, and the stiffness D of ħω = Dq² is 8.2 meV Å², the geometric mean of three principal values that run from 0.11 to 69. That is an exchange stiffness A of 0.03 pJ/m.", "The remaining notes are on the crystal's structure and ground state.", "The magnetic order is undecided, since the lowest states are too close to rank with confidence."]}, "run_times": {"this_property": ["r²SCAN+U single point, 9 runs (spin-polarised): from 17 s (14 atoms, 48 k-points) to 47 s (28 atoms, 24 k-points) on 4 vCPUs (AMD EPYC), summing to 5.2 min.", "r²SCAN+U single point, 6 runs (28 atoms, 24 k-points, spin-polarised): 14 to 17 s each on 16 vCPUs (AMD EPYC), summing to 93 s.", "UppASD, classical Heisenberg Monte Carlo temperature scan with the model's ground state and spin waves (2 spins and 14 couplings per cell, supercells of some thousands of spins): 53 s on 16 vCPUs (Intel Xeon).", "Together these used 60 vCPU-minutes."]}}